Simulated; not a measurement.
{"formula": "Li2FeP2O7", "space_group": "P2_1", "property": "relaxed structure and formation energy", "method": {"name": "r²SCAN+U (U = 2.5 eV on Fe)", "program": "dft", "known_error": "On oxides and halides with a U in our tests, it missed measured formation enthalpies by 0.03 eV per atom and volumes by 1% on average. Its competing phases and elements may have used any of our builds. Put on one zero, their energies agreed within 0.13 meV per atom in nine of ten, but about one magnetic run in fifty ended in another state."}, "notes": ["A learned potential took the relaxation's first steps, and DFT finished it. No distortion of lower symmetry was looked for, except any that an order of spins or orbitals brings, so the crystal may be unstable against one.", "The hull is built from a list of measured and predicted phases of these elements, in the same method. Most of those were relaxed by a learned potential and then loosely by DFT, which in a few left the potential's cell as it was.", "The energies of the metals with a U, and of O₂, F₂ and Cl₂, each have a shift that is fitted to measured formation enthalpies.", "A label such as Li1 counts that element's sites, in the structure's order.", "The formation energy is relative to bcc Li, Fe's fitted energy, black P (measured enthalpies usually start from red P or else from white P, which lies higher) and O₂'s fitted energy.", "The relaxed crystal is itself among the listed phases, one from the Materials Project.", "In our tests on oxides, the gap in r²SCAN with a U missed measured ones by 0.5 eV on average, and was about as often too wide as too narrow.", "r²SCAN+U can choose the wrong magnetic order, or give one to a crystal that really has none."], "caution": "Some of these results are doubtful; see the notes after them.", "values": {"formation_energy_eV_per_atom": -2.43, "energy_above_hull_meV_per_atom": 13, "band_gap_eV": 3.44, "gap_is_direct": true, "least_direct_gap_eV": 3.44, "density_g_per_cm3": 2.92, "volume_Å3_per_atom": 11.56, "magnetic_order": "antiferromagnetic", "kind_of_order_is_decided_in_this_method": true, "net_moment_μB_per_formula_unit": 0.0, "dimensions_of_bonding": 3, "is_polar": true, "nearest_neighbours_Å": {"P–O": 1.51, "Li–O": 1.9, "Fe–O": 2.04}, "neighbours": {"Li1": "4 O at 1.92 to 2.12 Å [LiO₄, with angles of 85 to 163°]", "Li2": "4 O at 1.90 to 2.21 Å [LiO₄, with angles of 72 to 137°]", "Fe": "6 O at 2.04 to 2.23 Å [FeO₆ octahedron, angles 79 to 98°]", "P1 and P2": "4 O at 1.51 to 1.61 Å", "O1, O3, O4 and O5": "1 P at 1.51 to 1.52 Å, 1 Li at 1.90 to 1.97 Å and 1 Fe at 2.04 to 2.17 Å", "O2 and O7": "1 P at 1.53 Å, 2 Li at 1.96 to 2.21 Å and 1 Fe at 2.13 to 2.23 Å", "O6": "2 P at 1.60 and 1.61 Å (137° apart)"}, "shortest_distances_of_other_pairs_Å": {"Li–Fe": 2.83, "Li–Li": 3.08}, "lowest_mixture_of_other_formulas": [{"formula": "Li2Fe3(P2O7)2", "space_group": "P2_1/c", "share_of_atoms": 0.639, "formation_energy_eV_per_atom": -2.342, "structure_is_from": "the Materials Project"}, {"formula": "Li4P2O7", "space_group": "P2_1/c", "share_of_atoms": 0.361, "formation_energy_eV_per_atom": -2.622, "structure_is_from": "the Materials Project"}], "energy_above_that_mixture_meV_per_atom": 13}, "structure": {"cell": {"a": 5.045, "b": 8.256, "c": 7.08, "beta": 109.83}, "sites": [["Li", "2a", 0.1694, 0, 0.1485], ["Li", "2a", 0.289, 0.6795, 0.6023], ["Fe", "2a", 0.2046, 0.3555, 0.2233], ["P", "2a", 0.2021, 0.0569, 0.5808], ["P", "2a", 0.3956, 0.6662, 0.0232], ["O", "2a", 0.0776, 0.53, 0.3865], ["O", "2a", 0.1405, 0.1503, 0.3844], ["O", "2a", 0.2122, 0.8155, 0.9959], ["O", "2a", 0.2301, 0.5101, 0.0048], ["O", "2a", 0.3669, 0.9031, 0.584], ["O", "2a", 0.3878, 0.1792, 0.7501], ["O", "2a", 0.4335, 0.1635, 0.1188]], "relaxed_in": "r²SCAN+U (U = 2.5 eV on Fe)", "before_relaxation": {"source": "a calculated one from the Materials Project", "space_group": "P2_1", "cell": {"a": 5.109, "b": 8.393, "c": 7.136, "beta": 109.57}, "sites": [["Li", "2a", 0.1719, 0, 0.1502], ["Li", "2a", 0.2827, 0.6821, 0.5977], ["Fe", "2a", 0.205, 0.3557, 0.2227], ["P", "2a", 0.207, 0.058, 0.5832], ["P", "2a", 0.3917, 0.6658, 0.0215], ["O", "2a", 0.0703, 0.5298, 0.3824], ["O", "2a", 0.1439, 0.1522, 0.3879], ["O", "2a", 0.2082, 0.8133, 0.9961], ["O", "2a", 0.2296, 0.5101, 0.0027], ["O", "2a", 0.3719, 0.9062, 0.5834], ["O", "2a", 0.3927, 0.1792, 0.7522], ["O", "2a", 0.4379, 0.1649, 0.1214]]}}, "notes_on_the_results": {"notes": ["Through its 4 O, Li1 shares edges with 2 Fe, and corners with 2 Li (Li–O–Li 102 to 115°) and 4 P. Through its 4 O, Li2 shares edges with 1 Fe and 1 P, and corners with 2 Li (Li–O–Li 102 to 115°), 2 Fe and 2 P. Through its 6 O, Fe shares edges with 3 Li, and corners with 2 Li and 6 P. Through its 4 O, P1 shares an edge with 1 Li, and corners with 2 Li, 3 Fe and 1 P (P–O–P 137°). Through its 4 O, P2 shares corners with 4 Li, 3 Fe and 1 P (P–O–P 137°).", "Another structure of this formula, one from the Materials Project in space group P2_1/c, lies 13 meV per atom below the crystal. That structure has a formation energy of −2.443 eV per atom and 10.8 Å³ per atom, and is listed with 96 atoms in its primitive cell. On its own mesh of k-points, that structure's gap is 3.2 eV in r²SCAN+U (a full calculation may find another magnetic order, and a gap that differs by about 1 eV).", "Occupations of the d shells' natural orbitals, out of 1 for each spin, with U = 2.5 eV on Fe: Fe, majority 1.00 × 3, 0.99 × 2 and minority 0.99, 0.10, 0.08, 0.03 × 2.", "The electrons with a U may settle in several states, and this is the lowest that a search found in this cell.", "The band gap is direct, at Γ."]}, "run_times": {"relaxation_and_ground_state": ["The learned potential PET-OMat, first guess at the structure, which DFT may not use (24 atoms): 10 s on 4 vCPUs (Intel Xeon).", "r²SCAN+U single point, 15 runs (spin-polarised): from 12 s (48 atoms, 12 k-points, light settings) to 2.1 min (24 atoms, 144 k-points) on 16 vCPUs, summing to 8.2 min.", "r²SCAN+U single point, 7 runs (24 atoms): from 15 s (24 k-points, light settings) to 57 s (40 k-points, spin-polarised) on 4 vCPUs (Intel Xeon), summing to 4.4 min.", "r²SCAN+U search for the lowest filling of the orbitals, 2 runs (24 atoms, 12 k-points, spin-polarised, light settings): 3.0 to 6.9 min each on 4 vCPUs (Intel Xeon).", "r²SCAN+U relaxation (24 atoms, 40 k-points, spin-polarised, 9 steps): 76 s on 16 vCPUs (Intel Xeon).", "r²SCAN+U single point with band energies, 2 runs (24 atoms, 144 k-points, spin-polarised): 55 s (bands at 128 k-points) and 69 s (bands at 7 k-points) on 16 vCPUs.", "Together these used 4.0 vCPU-hours."]}}